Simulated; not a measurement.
{"formula": "C18H18N2S2", "space_group": "Cc", "property": "Bader charges", "method": {"name": "r²SCAN+rVV10, with Bader's analysis of the density", "program": "our DFT code", "known_error": "In our tests on over 100 crystals, our DFT code's and VASP's mean charges of an element differed by 0.01 e in the median, and by about 0.3 e at most, in perchlorates, where our DFT code's match a calculation with all the electrons."}, "notes": ["Sites are numbered by element in the order of the structure's list, and are given only where an element's atoms differ by 0.05 e or more.", "A Bader charge is not an oxidation state: in a salt it's usually smaller, and in an alloy it also counts how the atoms share the space.", "Our own script averages the atoms' charges, and gives any maximum of the density on a bond between two like atoms of a non-metal or metalloid to those atoms.", "The remaining notes are on the crystal's structure and ground state.", "In a crystal of molecules, the gap in r²SCAN+rVV10 was typically 35 to 45% narrower than by G₀W₀ in our tests."], "values": {"mean_charges_e": {"C": 0.04, "H": 0.1, "N": -1.31, "S": 0.06}, "charges_of_unlike_sites_e": {"C1": -0.07, "C2": 0.42, "C3": -0.06, "C4": -0.02, "C5": -0.05, "C6": -0.05, "C7": -0.05, "C8": -0.04, "C9": -0.04, "C10": -0.02, "C11": -0.05, "C12": -0.1, "C13": 0.13, "C14": 0.37, "C15": 0.04, "C16": -0.01, "C17": 0.35, "C18": -0.04, "H1": 0.05, "H2": 0.05, "H3": 0.04, "H4": 0.05, "H5": 0.05, "H6": 0.05, "H7": 0.06, "H8": 0.07, "H9": 0.06, "H10": 0.09, "H11": 0.46, "H12": 0.06, "H13": 0.04, "H14": 0.02, "H15": 0.02, "H16": 0.09, "H17": 0.07, "H18": 0.47, "N1": -1.29, "N2": -1.34, "S1": 0.12, "S2": 0.01}, "mean_basin_volumes_Å3": {"C": 10.6, "H": 6.4, "N": 14.0, "S": 27.7}}, "structure": {"cell": {"a": 34.282, "b": 5.356, "c": 8.784, "beta": 102.61}, "sites": [["C", "4a", 0, 0.0199, 0], ["C", "4a", 0.0078, 0.3824, 0.1716], ["C", "4a", 0.0402, 0.0424, 0.9973], ["C", "4a", 0.0482, 0.4044, 0.1696], ["C", "4a", 0.064, 0.232, 0.0814], ["C", "4a", 0.1365, 0.2868, 0.4994], ["C", "4a", 0.1453, 0.0829, 0.4146], ["C", "4a", 0.167, 0.4447, 0.5741], ["C", "4a", 0.1847, 0.036, 0.4061], ["C", "4a", 0.2065, 0.4018, 0.5637], ["C", "4a", 0.2151, 0.194, 0.4807], ["C", "4a", 0.2388, 0.4217, 0.1402], ["C", "4a", 0.3132, 0.3874, 0.3531], ["C", "4a", 0.3696, 0.322, 0.5764], ["C", "4a", 0.4079, 0.42, 0.5369], ["C", "4a", 0.4437, 0.2706, 0.6113], ["C", "4a", 0.4458, 0.068, 0.7093], ["C", "4a", 0.4832, 0.3071, 0.587], ["H", "4a", 0.0532, 0.0875, 0.428], ["H", "4a", 0.0665, 0.4493, 0.7345], ["H", "4a", 0.0953, 0.2417, 0.0779], ["H", "4a", 0.106, 0.3237, 0.5077], ["H", "4a", 0.1216, 0.0394, 0.8551], ["H", "4a", 0.1604, 0.3965, 0.1411], ["H", "4a", 0.1917, 0.1238, 0.8409], ["H", "4a", 0.2269, 0.2687, 0.1977], ["H", "4a", 0.2459, 0.1552, 0.4754], ["H", "4a", 0.2549, 0.3451, 0.0566], ["H", "4a", 0.3253, 0.3979, 0.0499], ["H", "4a", 0.3659, 0.1242, 0.5469], ["H", "4a", 0.3704, 0.3429, 0.7008], ["H", "4a", 0.4044, 0.415, 0.4096], ["H", "4a", 0.4119, 0.3824, 0.0699], ["H", "4a", 0.4228, -0.0188, 0.7581], ["H", "4a", 0.482, 0.3724, 0.9352], ["H", "4a", 0.4935, 0.1715, 0.3154], ["N", "4a", 0.3344, 0.4531, 0.4931], ["N", "4a", 0.4843, 0.0228, 0.2457], ["S", "4a", 0.274, 0.4006, 0.7843], ["S", "4a", 0.3233, 0.1387, 0.2531]], "relaxed_in": "r²SCAN+rVV10", "starting_structure": "a measured one from the Crystallography Open Database"}, "ground_state": {"method": "r²SCAN+rVV10", "program": "our DFT code", "energy_above_hull_meV_per_atom": 157, "magnetic_order": "none"}, "run_times": {"this_property": ["Our DFT code, r²SCAN+rVV10 single point with Bader charges (80 atoms, 60 k-points): 50 s on 16 vCPUs (AMD EPYC)."]}}